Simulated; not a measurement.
{"formula": "Cu2In2O5", "space_group": "Pna2_1", "property": "thermal expansion", "method": {"name": "the quasi-harmonic approximation to first order (Grüneisen's relation), by finite displacements in r²SCAN", "program": "The DFT code for the forces and stresses, with our own scripts for the phonons and their sums", "known_error": "In our test of r²SCAN on 31 insulators without moments, mostly simple and all bonded in three dimensions, the mean coefficient near 300 K was typically 9% from the measured one, and nine in ten were within 20%, while the seven whose axes were compared, all uniaxial, were typically 1 × 10⁻⁶/K off along an axis and 4 at worst, which a crystal that expands more may exceed."}, "notes": ["The phonons are frozen waves at 2 special wavevectors, in supercells of up to 72 atoms, with the crystal pulled and pushed by up to 0.8%.", "The modes and the stiffness are kept as at 0 K, so above 300 K a real crystal's coefficient usually rises further than these do.", "The full quasi-harmonic approximation, which lets the crystal soften as it swells and here, as a simplification, takes each frequency as a straight line in the strain, tends to overshoot in insulators.", "In our test, a finer set of wavevectors typically moved the Grüneisen parameter of a group of modes by under 0.1, but by up to 0.4, and its mean frequency by up to 6%.", "The listed modes are at the volume of 0 K, and their Grüneisen parameters are for pressure from all sides. A single mode's is less sure than a group's, above all at a low frequency.", "Left out are defects, melting and other changes of phase, and any anharmonicity beyond the modes' shift with strain.", "The spins are held in their order of 0 K at every temperature, so the change of volume as that order is lost, as in Invar, is left out too, as is their heat capacity.", "Heat's excitation of an ion's low-lying d or f levels isn't calculated, so where such levels are unequally filled the axes can be far off.", "A mean coefficient is over the directions, and at one temperature unless a range is named. The bulk moduli are Reuss's bound. Those at 0 and 300 K are the static lattice's at those temperatures' volumes, so they have only the softening that comes from swelling. The modes are grouped by frequency, and their Grüneisen parameters are weighted by heat capacity. Those, the thermal pressures and any compliances are at the volume of 0 K with zero-point motion, and the mean coefficient is the thermal pressure over three times the modulus there.", "Wavevectors q are in the reciprocal axes of the conventional cell.", "The remaining notes are on the crystal's structure and ground state.", "r²SCAN can choose the wrong magnetic order, or give one to a crystal that really has none."], "caution": "The crystal's structure or ground state is in some doubt; see the notes after the results.", "values": {"mean_linear_expansion_at_300_K_1e-6_per_K": 5.8, "expansion_by_axis_at_300_K_1e-6_per_K": {"a": 4.9, "b": 6.0, "c": 6.6}, "thermal_pressure_by_axis_at_300_K_MPa_per_K": {"a": 2.5, "b": 2.3, "c": 2.9}, "compliances_at_0_K_per_TPa": {"S11": 5.31, "S22": 6.25, "S33": 5.23, "S12": -1.34, "S13": -1.81, "S23": -1.71}, "mean_linear_expansion_by_temperature_1e-6_per_K": {"100 K": 1.5, "200 K": 4.3, "300 K": 5.8, "400 K": 6.6, "500 K": 7.0, "700 K": 7.3, "1000 K": 7.6, "1300 K": 7.7}, "mean_linear_expansion_from_300_to_1000_K_1e-6_per_K": 7.1, "fully_quasi_harmonic_expansion_at_300_K_1e-6_per_K": 5.9, "mean_gruneisen_parameter_at_300_K": 0.89, "mean_frequency_by_third_of_the_modes_cm-1": {"lowest": 130, "middle": 322, "highest": 511}, "gruneisen_parameter_by_third_of_the_modes": {"lowest": 0.4, "middle": 1.3, "highest": 1.2}, "part_of_mean_expansion_by_third_of_the_modes_1e-6_per_K": {"lowest": 0.9, "middle": 2.8, "highest": 2.0}, "thermal_pressure_at_300_K_MPa_per_K": 2.5, "zero_point_swelling_percent_of_volume": 0.65, "volume_at_300_K_Å3_per_atom": 12.02, "density_at_300_K_g_per_cm3": 6.7, "static_bulk_modulus_GPa": 144, "bulk_modulus_at_0_K_GPa": 142, "bulk_modulus_at_300_K_GPa": 141, "heat_capacity_at_constant_pressure_at_300_K_J_per_K_mol_atoms": 20.1, "specific_heat_at_300_K_J_per_g_K": 0.414, "calculated_wavevectors": [{"at": "q = (1/2, 0, 0)", "percent_of_zone": 50.0, "modes_as_cm-1_and_gruneisen_parameter": [[35, -1.0], [35, -1.0], [51, 0.4], [51, 0.4], [70, -1.0], [70, -1.0], [80, -0.1], [80, -0.1], [86, 0.0], [86, 0.0], [92, 0.0], [92, 0.0], [97, 0.8], [97, 0.8], [105, 0.2], [105, 0.2], [119, 0.0], [119, 0.0], [121, -0.1], [121, -0.1], [134, 0.5], [134, 0.5], [135, 0.6], [135, 0.6], [144, 0.2], [144, 0.2], [147, 0.4], [147, 0.4], [164, 0.9], [164, 0.9], [176, 0.75], [176, 0.75], [186, 1.22], [186, 1.22], [196, 0.65], [196, 0.65], [197, 0.99], [197, 0.99], [226, 1.13], [226, 1.13], [235, 0.99], [235, 0.99], [242, 0.94], [242, 0.94], [261, 0.83], [261, 0.83], [262, 0.96], [262, 0.96], [305, 1.79], [305, 1.79], [311, 1.8], [311, 1.8], [322, 1.56], [322, 1.56], [325, 1.89], [325, 1.89], [342, 1.32], [342, 1.32], [347, 1.13], [347, 1.13], [348, 1.14], [348, 1.14], [354, 1.18], [354, 1.18], [366, 1.35], [366, 1.35], [373, 1.48], [373, 1.48], [384, 1.27], [384, 1.27], [399, 1.43], [399, 1.43], [403, 1.18], [403, 1.18], [413, 1.37], [413, 1.37], [416, 1.33], [416, 1.33], [425, 1.39], [425, 1.39], [441, 1.41], [441, 1.41], [444, 1.29], [444, 1.29], [471, 1.36], [471, 1.36], [499, 0.98], [499, 0.98], [506, 0.92], [506, 0.92], [530, 0.98], [530, 0.98], [542, 1.07], [542, 1.07], [547, 1.21], [547, 1.21], [552, 1.2], [552, 1.2], [555, 1.28], [555, 1.28], [615, 1.25], [615, 1.25], [620, 1.27], [620, 1.27], [626, 1.24], [626, 1.24], [629, 1.21], [629, 1.21]]}, {"at": "q = (1/2, 1/2, 0)", "percent_of_zone": 50.0, "modes_as_cm-1_and_gruneisen_parameter": [[86, -0.3], [86, -0.3], [90, -0.1], [90, -0.1], [104, 0.0], [104, 0.0], [105, 0.3], [105, 0.3], [115, 0.2], [115, 0.2], [116, 0.4], [116, 0.4], [124, 0.4], [124, 0.4], [132, 0.6], [132, 0.6], [137, 0.5], [137, 0.5], [140, 0.6], [140, 0.6], [152, 0.7], [152, 0.7], [156, 0.5], [156, 0.5], [165, 0.8], [165, 0.8], [165, 0.8], [165, 0.8], [173, 0.92], [173, 0.92], [177, 1.02], [177, 1.02], [210, 0.77], [210, 0.77], [214, 0.76], [214, 0.76], [220, 1.02], [220, 1.02], [224, 1.06], [224, 1.06], [243, 1.28], [243, 1.28], [244, 1.14], [244, 1.14], [270, 1.07], [270, 1.07], [276, 1.13], [276, 1.13], [324, 1.18], [324, 1.18], [333, 1.34], [333, 1.34], [351, 1.62], [351, 1.62], [354, 1.52], [354, 1.52], [363, 1.34], [363, 1.34], [363, 1.47], [363, 1.47], [395, 1.57], [395, 1.57], [399, 1.47], [399, 1.47], [402, 1.36], [402, 1.36], [407, 1.38], [407, 1.38], [416, 1.47], [416, 1.47], [419, 1.47], [419, 1.47], [432, 1.03], [432, 1.03], [445, 1.2], [445, 1.2], [451, 1.18], [451, 1.18], [453, 1.24], [453, 1.24], [464, 1.12], [464, 1.12], [464, 1.03], [464, 1.03], [485, 0.88], [485, 0.88], [487, 0.95], [487, 0.95], [495, 1.21], [495, 1.21], [499, 1.15], [499, 1.15], [519, 1.14], [519, 1.14], [522, 1.32], [522, 1.32], [528, 1.45], [528, 1.45], [536, 1.27], [536, 1.27], [581, 1.27], [581, 1.27], [592, 1.32], [592, 1.32], [598, 1.29], [598, 1.29], [604, 1.32], [604, 1.32]]}]}, "measured": ["Measured: volume 11.85 Å³/atom (diffraction)."], "structure": {"cell": {"a": 10.577, "b": 3.296, "c": 12.3}, "sites": [["Cu", "4a", 0.0095, 0.1627, 0], ["Cu", "4a", 0.24, 0.3471, 0.1062], ["In", "4a", 0.0384, 0.291, 0.7181], ["In", "4a", 0.2116, 0.2888, 0.3885], ["O", "4a", 0.071, 0.2112, 0.1503], ["O", "4a", 0.0775, 0.7758, 0.3594], ["O", "4a", 0.1244, 0.1897, 0.5528], ["O", "4a", 0.1724, 0.7915, 0.7467], ["O", "4a", 0.1787, 0.2955, 0.9557]], "relaxed_in": "r²SCAN", "starting_structure": "a measured one from the Crystallography Open Database"}, "ground_state": {"method": "r²SCAN", "program": "dft", "energy_above_hull_meV_per_atom": 25, "magnetic_order": "antiferromagnetic"}, "notes_on_the_results": {"notes": ["The wavevectors were chosen by the learned potential PET-OMat, which gives 6.7 × 10⁻⁶/K for the mean coefficient at 300 K, on a structure that the potential relaxed and DFT didn't. To judge by it, this set may miss the mean coefficient by 0.1 × 10⁻⁶/K, and an axis by 0.6.", "Modes with a negative Grüneisen parameter cancel 3% of what the rest adds to the mean coefficient.", "In DFT the crystal has no imaginary mode at the wavevectors that were calculated for these numbers, near the volume that zero-point motion gives it. It is stable throughout the zone in the learned potential PET-OMat, on a structure that the potential relaxed and DFT didn't.", "A separate calculation of its harmonic spectrum, by frozen waves, found no imaginary mode at its own wavevectors.", "The remaining notes are on the crystal's structure and ground state.", "Without a U, the gap in r²SCAN of a compound with moments on an open d shell can be several times too narrow."]}, "run_times": {"this_property": ["The learned potential PET-OMat, relaxation, and quasi-harmonic phonons in supercells (36-atom unit cell): 4.9 min on 16 vCPUs (AMD EPYC).", "r²SCAN single point, 392 runs (spin-polarised): from 22 s (36 atoms, 56 k-points) to 8.9 min (72 atoms, 36 k-points) on 16 vCPUs, summing to 23 h.", "Together these used 371 vCPU-hours."]}}